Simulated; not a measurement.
{"formula": "Ca2Ir2ZnGe3", "space_group": "Cm", "property": "optical response and colour of a metal", "method": {"name": "r²SCAN", "program": "dft", "known_error": "In our tests on 21 metals, its reflectance near 633 nm missed the measured one by 4 percentage points in the median, but by 19 to 28 in copper, TiN and AuAl₂, and in an earlier test by 38 in VN."}, "notes": ["The spectrum is that of independent particles, without local fields or spin–orbit coupling. The free electrons' damping isn't calculated, but taken as 0.1 eV. The transitions between bands are smeared by 0.1 eV, and their lifetimes, which would smooth peaks and dips, are left out.", "A reflectance is a flat surface's at normal incidence, and the colour is that of its mirror reflection in daylight. They and ε are means over polarisations. The film is free-standing and has that mean ε, and the sunlight is AM1.5G. The sphere is far smaller than the wavelength, and a value for a range is a mean over photon energy.", "The lowest plasmon is taken as the first energy at which ε₁ rises through zero with an ε₂ under 2, or under 5 if that zero is sharp. The strongest peak of energy loss can lie far higher. Over 8 eV ε₁ often grazes zero, so the plasmon can be many eV wide, and another zero could have counted. Its energy hasn't been tested against measurement."], "values": {"unscreened_plasma_energy_of_free_electrons_eV": 4.13, "least_unscreened_plasma_energy_over_polarisations_eV": 3.1, "polarisation_of_plasmon_and_onset": "in the direction in which the crystal conducts best", "lowest_plasmon_eV": 16.28, "interband_onset_eV": null, "reflectance_percent": {"450 nm": 40, "550 nm": 50, "633 nm": 57, "650 nm": 57}, "permittivity_at_633_nm": {"ε1": -4.5, "ε2": 14}, "interband_ε2": {"0.5 eV": 56, "0.75 eV": 40, "1 eV": 30, "1.25 eV": 24, "1.5 eV": 21, "2 eV": 13, "3 eV": 9.9, "5 eV": 7.1}, "plasmonic_quality_−ε1/ε2_at_633_nm": 0.32, "colour_CIELAB": {"L*": 76, "a*": 4, "b*": 10, "C*": 11}, "sunlight_absorbed_by_an_opaque_piece_percent": 44, "daylight_through_a_10_nm_film_percent": 37, "width_of_hyperbolic_range_eV": 0.0, "absorption_of_a_small_sphere_in_water_um2_per_um3": {"400 to 700 nm": 21, "700 to 1350 nm": 5.7}, "mean_interband_ε2_from_800_to_2500_nm": 33}, "structure": {"cell": {"a": 10.528, "b": 4.149, "c": 6.93, "beta": 90.76}, "sites": [["Ca", "2a", 0, 0, 0], ["Ca", "2a", 0.1368, 0, 0.5028], ["Ir", "2a", 0.2774, 0, 0.9947], ["Ir", "2a", 0.8582, 0, 0.5193], ["Zn", "2a", 0.417, 0, 0.3056], ["Ge", "2a", 0.4177, 0, 0.6953], ["Ge", "2a", 0.7152, 0, 0.8103], ["Ge", "2a", 0.7326, 0, 0.2075]], "relaxed_in": "r²SCAN", "starting_structure": "a calculated one from the Open Quantum Materials Database"}, "ground_state": {"method": "r²SCAN", "program": "dft", "energy_above_hull_meV_per_atom": 109, "magnetic_order": "none"}, "notes_on_the_results": {"notes": ["The free electrons' plasma energy is 4.13 eV (5.4 along b, 3.5 at 13° from c and 3.1 at 14° from a). The plasmon is given for light polarised in the direction in which the crystal conducts best. That polarisation's ε₁ first rises through zero at 3.16 eV, but with an ε₂ of 7.9 that is too damped to count as a plasmon. The lowest zero that is sharp, or has little loss, is the plasmon at 16.28 eV.", "For light polarised in the direction in which the crystal conducts best, the ε₂ of the transitions between bands is already over 1 at 0.3 eV, the lowest energy that is looked at, so no onset is given. A clear window, in which it stays under 1 just above the plasmon, is looked for only where the plasmon lies under 5 eV.", "At 633 nm, by axis, ε is −8.9 + 12i along b, −7.2 + 17i along c and 2.6 + 14i along a. Depending on the polarisation, the reflectance runs from 45 to 64%, a contrast of 19 points.", "The absorption of a small sphere of it in water has no strong, clear peak between 0.5 and 5 eV, but rises to 57 μm² per μm³ by 5 eV. The sphere's plasmon needs ε₁ near −3.5 and a small ε₂.", "From 4.01 eV to 6.93 eV, ε₁ is negative for one polarisation and positive for another, and that is the widest of several such stretches. But to count as hyperbolic it has to be larger in size than ε₂ in both, and no such range is 0.05 eV wide. Within that stretch it comes nearest at 5.12 eV, where ε is −1.7 + 7.4i nearly perpendicular to the ab plane and 1.5 + 5.6i at 5° from a."]}, "run_times": {"this_property": ["r²SCAN single point with independent-particle optics (8 atoms, 384 k-points, 121 bands, k·p interpolation between the k-points): 3.1 min on 4 vCPUs (AMD EPYC)."]}}